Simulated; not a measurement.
{"material": "amorphous SiO₂/largely crystalline HfO₂ with an oxide layer of 50% Ba and 50% Mg", "family": "dipole layers between amorphous silica and largely crystalline hafnia", "design": {"dopant": "Ba", "codopant": "Mg", "share": 50}, "added_cations_1e14_per_cm2": {"Ba": 3.63, "Mg": 3.63}, "method": "Learned potentials made this structure. NEP89 quenched the two films, and PET-MAD relaxed them, and then, with every mass set to 25 u, melted the middle of the stack at 5000 K, held it at 3200 K for 4.5 ps, cooled it to 1400 K in 9 ps and then to 100 K, and relaxed it. r²SCAN at 500 eV (PAW, Γ point, dipole correction) then relaxed it for up to 12 steps, towards 0.12 eV/Å. Atoms tagged 0 stayed where the potentials put them, and those tagged 2 moved as one body. The undoped stacks' and crystalline oxides' values were calculated beforehand in the DFT code, with the same PAW files. A threshold shift is the vacuum step of a blank, which is the same stack with a layer of HfO₂, less this stack's.", "check_against_measurements": "This method missed its check: for six elements, differences between mean shifts were 0.32 V off, where 0.25 was allowed and predicting no change gives 0.44. That supports a large change's direction, and not its size. The other quantities are unchecked. No measured shift was compared for Ba.", "limits": "There is no silicon channel, gate metal or fixed charge, and the layer was put at the interface by hand. The potentials have no explicit long-range electrostatics. PET-MAD's energies favour large dipoles more than r²SCAN's do, so it probably exaggerates differences between layers. The slab's free faces can set its gap. The melt's height is fixed by an assumed volume for each oxide, which the added thickness mostly repeats.", "note": "This is one small glass. Its step scatters from glass to glass by 0.6 to 1.2 V, depending on the layer, so only the mean of many is a prediction. A state's shares are as the DFT code divides it among the atoms, and another division would give other shares.", "zero_of_the_shifts": "The blank only adds HfO₂ to HfO₂, which should shift nothing, yet its vacuum step lies 0.26 ± 0.05 V from that of the stack with no layer, for an unknown cause. So the zero of these shifts is unsure by about that much, and those from the blank were mostly more negative than the measured ones.", "threshold_shift_of_all_cells_V": {"mean": -0.983, "standard_error": 0.074, "cells": 128, "mean_from_the_stack_with_no_layer": -0.718}, "r2SCAN": {"vacuum_step_hafnia_less_silica_eV": 0.333, "slab_gap_eV": 3.482, "highest_filled_state_shares": {"O": 0.9, "Si": 0.0, "Hf": 0.04, "Mg": 0.01, "Ba": 0.05}, "lowest_empty_state_shares": {"O": 0.6, "Si": 0.39, "Hf": 0.0, "Mg": 0.0, "Ba": 0.0}, "threshold_shift_V": -1.599, "largest_force_left_eV_per_angstrom": 0.118, "dopants": {"Ba": {"effective_coordination_number": 5.04, "oxygen_bond_angstrom": 2.651, "share_of_its_oxygens_on_Si": 0.68, "share_of_its_oxygens_on_Hf": 0.32}, "Mg": {"effective_coordination_number": 4.46, "oxygen_bond_angstrom": 2.012, "share_of_its_oxygens_on_Si": 0.35, "share_of_its_oxygens_on_Hf": 0.65}}, "Si_O_Si_bridges": 43, "oxygens_on_one_Si": 9, "O_O_bonds": 0}, "structure_from_the_learned_potentials": {"cell_angstrom": [10.5, 10.5, 29.0], "elements": "O O Si O O O O O O Si Si O Si Si Si O O O Si O O O Si O O O Si Si O O Si O O O Si O Si O O Si O O O O O Si O Si O Si Si O O Si Si Si O O O O O Si O O O O Si Si O O O O Hf O O Hf Hf O O Hf O O O Hf O O O O O O O O O Hf O O O Hf Hf O O Hf O Hf O O Hf O Hf O Hf O O O Hf O Hf Hf O O O O O Hf Hf O Hf Hf Hf Hf O O O O O O Hf O O O O Hf O O O O Mg O Mg Ba Ba O Mg Ba O O Ba Mg O O", "tags": "0111101110000010111110111110000101101110001000100110001101101110110101012112212111112221121122221122211112222121211112222211211211111122112222221111111111111111", "positions_angstrom": [[4.499, 5.243, 8.188], [1.822, 2.035, 9.807], [5.095, 2.877, 13.586], [5.887, 7.294, 12.842], [4.463, 4.37, 13.236], [5.368, 9.921, 8.018], [9.852, 9.661, 14.955], [9.906, 3.055, 9.616], [1.763, 5.929, 15.604], [0.792, 3.009, 8.838], [7.914, 2.068, 6.564], [8.447, 5.785, 8.697], [2.76, 0.124, 5.824], [0.438, 2.083, 6.053], [8.974, 6.384, 10.132], [2.792, 8.955, 5.41], [2.254, 3.264, 12.568], [0.688, 10.075, 10.454], [2.303, 6.796, 14.338], [1.422, 8.13, 14.011], [9.943, 7.71, 10.014], [0.823, 3.657, 5.669], [6.241, 7.34, 11.314], [6.31, 1.045, 10.088], [8.55, 9.95, 10.609], [7.701, 3.235, 10.944], [2.389, 1.777, 13.246], [3.788, 9.513, 8.211], [1.086, 4.467, 8.119], [6.609, 2.054, 5.559], [2.963, 7.455, 6.241], [5.368, 6.392, 10.32], [4.731, 3.863, 5.934], [5.394, 2.293, 12.09], [4.657, 5.064, 9.779], [4.02, 1.155, 5.405], [3.117, 4.63, 12.343], [9.94, 8.71, 12.464], [6.097, 8.905, 10.74], [8.201, 5.135, 7.24], [9.337, 1.757, 5.811], [6.716, 5.608, 6.671], [9.835, 2.837, 12.336], [8.079, 3.522, 7.268], [2.84, 0.066, 7.443], [6.01, 0.874, 8.433], [7.762, 6.897, 11.044], [5.057, 2.26, 6.091], [9.622, 5.495, 6.47], [9.309, 3.533, 11.048], [6.253, 2.642, 10.808], [3.342, 8.028, 7.718], [1.396, 0.926, 5.363], [5.08, 5.308, 6.658], [2.05, 0.497, 10.412], [10.262, 8.38, 14.048], [7.493, 1.018, 7.754], [2.519, 0.702, 12.006], [3.872, 1.821, 14.079], [1.676, 6.366, 6.258], [3.354, 4.861, 10.751], [7.065, 10.118, 11.222], [9.607, 5.164, 11.006], [4.261, 6.503, 5.86], [3.257, 10.036, 9.741], [2.236, 5.83, 12.978], [0.707, 5.04, 6.607], [9.943, 9.11, 10.903], [0.707, 1.94, 7.635], [1.292, 1.544, 14.366], [5.08, 1.998, 7.704], [6.866, 0.044, 12.708], [9.09, 4.827, 22.098], [5.729, 10.38, 19.896], [9.078, 2.372, 19.624], [3.838, 2.24, 23.203], [7.338, 2.241, 23.205], [5.55, 2.437, 19.593], [5.587, 6.189, 23.578], [2.132, 9.158, 18.101], [1.946, 10.331, 19.855], [9.638, 7.014, 14.652], [2.087, 7.639, 19.628], [9.102, 9.097, 18.352], [0.334, 8.963, 21.822], [9.091, 3.384, 23.627], [3.838, 8.962, 21.819], [3.593, 5.152, 18.115], [5.578, 7.696, 19.602], [3.842, 6.241, 21.62], [3.666, 2.509, 17.707], [0.241, 7.857, 17.758], [7.332, 8.961, 21.82], [9.083, 10.075, 22.105], [7.336, 6.242, 21.62], [9.084, 0.941, 23.577], [2.016, 5.088, 20.044], [0.357, 6.519, 19.545], [5.586, 10.079, 22.108], [7.342, 3.712, 21.811], [2.087, 3.382, 23.621], [0.302, 1.249, 19.443], [7.417, 7.972, 17.844], [5.647, 4.034, 18.06], [9.141, 5.116, 19.91], [0.338, 6.243, 21.618], [5.591, 4.829, 22.096], [5.587, 0.944, 23.584], [0.335, 7.486, 23.208], [9.148, 10.339, 19.967], [3.836, 7.487, 23.208], [5.452, 10.092, 16.153], [9.082, 8.63, 23.632], [5.551, 5.155, 19.891], [9.068, 3.94, 18.105], [7.515, 10.478, 17.937], [7.316, 6.58, 19.505], [0.336, 2.239, 23.202], [2.086, 6.187, 23.574], [3.84, 3.711, 21.81], [2.086, 0.94, 23.575], [0.334, 0.992, 21.618], [7.313, 2.719, 17.764], [7.319, 1.348, 19.44], [7.333, 7.486, 23.209], [0.4, 2.669, 17.855], [2.042, 3.806, 18.417], [2.086, 10.074, 22.103], [5.687, 9.229, 18.072], [3.846, 6.585, 19.524], [3.845, 7.837, 17.73], [9.217, 4.619, 16.212], [2.087, 2.386, 19.829], [3.89, 10.361, 18.246], [3.844, 0.992, 21.62], [2.086, 8.63, 23.63], [3.871, 1.334, 19.56], [0.473, 5.204, 18.03], [7.334, 0.992, 21.621], [0.338, 3.712, 21.808], [5.583, 8.633, 23.637], [2.09, 4.826, 22.096], [9.087, 6.189, 23.576], [5.589, 3.386, 23.623], [5.458, 3.65, 9.866], [9.105, 7.665, 19.782], [3.857, 0.799, 16.462], [3.802, 7.168, 14.722], [0.736, 0.24, 15.751], [7.043, 5.679, 14.81], [0.161, 4.049, 14.222], [5.314, 4.952, 16.355], [10.448, 6.305, 16.387], [4.499, 9.327, 13.68], [6.349, 2.928, 14.515], [7.358, 5.22, 18.077], [7.591, 0.81, 15.288], [3.811, 6.216, 16.443], [0.183, 10.45, 17.81], [2.387, 10.004, 16.268]]}, "structure_after_r2SCAN": {"cell_angstrom": [10.5, 10.5, 29.0], "elements": "O O Si O O O O O O Si Si O Si Si Si O O O Si O O O Si O O O Si Si O O Si O O O Si O Si O O Si O O O O O Si O Si O Si Si O O Si Si Si O O O O O Si O O O O Si Si O O O O Hf O O Hf Hf O O Hf O O O Hf O O O O O O O O O Hf O O O Hf Hf O O Hf O Hf O O Hf O Hf O Hf O O O Hf O Hf Hf O O O O O Hf Hf O Hf Hf Hf Hf O O O O O O Hf O O O O Hf O O O O Mg O Mg Ba Ba O Mg Ba O O Ba Mg O O", "tags": "0111101110000010111110111110000101101110001000100110001101101110110101012112212111112221121122221122211112222121211112222211211211111122112222221111111111111111", "positions_angstrom": [[4.499, 5.243, 8.188], [1.888, 2.082, 9.748], [5.086, 3.103, 13.459], [5.958, 7.525, 12.748], [4.446, 4.572, 13.082], [5.368, 9.921, 8.018], [9.857, 9.902, 14.733], [9.946, 3.053, 9.678], [1.775, 6.269, 15.389], [0.792, 3.009, 8.838], [7.914, 2.068, 6.564], [8.447, 5.785, 8.697], [2.76, 0.124, 5.824], [0.438, 2.083, 6.053], [9.006, 6.451, 10.086], [2.792, 8.955, 5.41], [2.269, 3.404, 12.382], [0.739, 10.141, 10.312], [2.274, 7.071, 14.069], [1.38, 8.378, 13.687], [9.956, 7.78, 9.879], [0.823, 3.657, 5.669], [6.296, 7.5, 11.224], [6.327, 1.148, 10.046], [8.598, 10.095, 10.331], [7.764, 3.238, 11.006], [2.412, 1.949, 13.106], [3.788, 9.513, 8.211], [1.086, 4.467, 8.119], [6.609, 2.054, 5.559], [2.963, 7.455, 6.241], [5.389, 6.557, 10.249], [4.731, 3.863, 5.934], [5.32, 2.404, 11.991], [4.727, 5.185, 9.762], [4.02, 1.155, 5.405], [3.091, 4.795, 12.205], [9.815, 8.909, 12.261], [6.199, 9.047, 10.615], [8.201, 5.135, 7.24], [9.337, 1.757, 5.811], [6.716, 5.608, 6.671], [9.872, 3.005, 12.425], [8.079, 3.522, 7.268], [2.84, 0.066, 7.443], [6.01, 0.874, 8.433], [7.797, 6.978, 10.983], [5.057, 2.26, 6.091], [9.622, 5.495, 6.47], [9.357, 3.611, 11.092], [6.298, 2.737, 10.792], [3.342, 8.028, 7.718], [1.396, 0.926, 5.363], [5.08, 5.308, 6.658], [2.098, 0.551, 10.356], [10.231, 8.626, 13.818], [7.493, 1.018, 7.754], [2.56, 0.802, 11.937], [3.864, 2.066, 13.996], [1.676, 6.366, 6.258], [3.375, 4.99, 10.626], [7.174, 10.258, 11.076], [9.644, 5.239, 10.958], [4.261, 6.503, 5.86], [3.308, 10.063, 9.732], [2.184, 5.992, 12.788], [0.707, 5.04, 6.607], [9.949, 9.221, 10.702], [0.707, 1.94, 7.635], [1.306, 1.748, 14.205], [5.08, 1.998, 7.704], [7.028, 0.245, 12.542], [9.138, 5.318, 21.785], [5.772, 10.852, 19.586], [9.134, 2.823, 19.329], [3.887, 2.731, 22.89], [7.387, 2.732, 22.892], [5.573, 2.891, 19.268], [5.636, 6.68, 23.265], [2.223, 9.562, 17.818], [2.013, 10.802, 19.537], [9.624, 7.275, 14.429], [2.154, 8.093, 19.319], [9.158, 9.532, 18.052], [0.383, 9.454, 21.509], [9.14, 3.876, 23.314], [3.886, 9.454, 21.506], [3.669, 5.556, 17.829], [5.635, 8.158, 19.303], [3.891, 6.732, 21.306], [3.655, 2.903, 17.386], [0.295, 8.274, 17.46], [7.381, 9.452, 21.507], [9.131, 10.566, 21.792], [7.385, 6.734, 21.306], [9.132, 1.432, 23.264], [2.073, 5.563, 19.728], [0.415, 6.977, 19.245], [5.634, 10.57, 21.795], [7.391, 4.204, 21.498], [2.136, 3.873, 23.308], [0.359, 1.693, 19.132], [7.48, 8.402, 17.534], [5.701, 4.465, 17.772], [9.162, 5.592, 19.608], [0.387, 6.734, 21.305], [5.639, 5.32, 21.783], [5.636, 1.435, 23.271], [0.384, 7.977, 22.895], [9.209, 10.802, 19.647], [3.885, 7.978, 22.895], [5.524, 10.467, 15.855], [9.131, 9.122, 23.319], [5.614, 5.624, 19.584], [9.099, 4.366, 17.865], [7.565, 10.909, 17.648], [7.369, 7.03, 19.195], [0.385, 2.73, 22.888], [2.135, 6.678, 23.261], [3.889, 4.202, 21.496], [2.135, 1.431, 23.262], [0.383, 1.483, 21.305], [7.363, 3.145, 17.481], [7.358, 1.798, 19.143], [7.382, 7.978, 22.896], [0.454, 3.097, 17.534], [2.089, 4.244, 18.129], [2.135, 10.565, 21.79], [5.754, 9.664, 17.791], [3.914, 7.015, 19.218], [3.923, 8.228, 17.417], [9.248, 4.953, 15.956], [2.125, 2.852, 19.542], [3.946, 10.776, 17.934], [3.893, 1.483, 21.307], [2.135, 9.121, 23.317], [3.9, 1.771, 19.237], [0.49, 5.622, 17.762], [7.382, 1.484, 21.308], [0.387, 4.203, 21.494], [5.632, 9.125, 23.324], [2.139, 5.317, 21.783], [9.135, 6.68, 23.263], [5.638, 3.878, 23.31], [5.618, 3.832, 9.859], [9.159, 8.126, 19.482], [3.889, 1.175, 16.138], [3.776, 7.458, 14.388], [0.777, 0.426, 15.506], [7.173, 5.922, 14.578], [0.351, 4.193, 14.296], [5.33, 5.271, 16.023], [10.455, 6.694, 16.148], [4.595, 9.615, 13.539], [6.394, 3.176, 14.295], [7.393, 5.666, 17.749], [7.726, 1.152, 15.047], [3.873, 6.586, 16.141], [0.258, 10.864, 17.5], [2.484, 10.268, 15.935]]}, "run_times": ["melt and quench of 2 cells with the learned potential PET-MAD, 64 runs (160 atoms): 2,010 to 4,848 s each on 4 vCPUs (AMD EPYC, Intel Xeon).", "r²SCAN relaxation, 128 runs (160 atoms): 110 to 1,041 s each on 16 vCPUs (AMD EPYC, Intel Xeon).", "HSE06 single point, 4 runs (160 atoms): 398 to 559 s each on 16 vCPUs (AMD EPYC)."]}